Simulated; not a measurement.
{"formula": "YAs", "space_group": "Fm-3m", "property": "dilute substitutional solute", "of": {"solute": "Cu"}, "method": {"name": "r²SCAN supercell, relaxed in a fixed cell and corrected for its strain", "program": "dft", "known_error": "In pure non-magnetic metals, plain r²SCAN missed 22 measured heats of solution by 0.13 eV on average and up to 0.5, 32 changes of volume by 0.6 Å³ and up to 3.8, with transition metals' the worst, and 18 bindings with a vacancy by 0.07 eV and up to 0.2, and all three heats at saturation were 0.3 to 0.7 eV too high; no compound was checked."}, "notes": ["One atom of Cu took the place of one of As or Y in a supercell of 54 atoms that repeats every 12.4 Å, and the atoms were relaxed in the fixed cell. Each of two unlike sites was calculated."], "values": {"replaces": "As", "heat_of_solution_from_its_element_eV": 0.26, "chemical_potential_of_the_replaced_atom_for_that_heat_from_its_element_eV": -3.63, "heat_of_solution_at_saturation_eV": 0.74, "change_of_volume_Å3_per_solute_atom": -2.3, "strongest_binding_with_a_neighbouring_vacancy_that_is_not_rare_at_that_chemical_potential_eV": null}, "structure": {"cell": {"a": 5.825}, "sites": [["Y", "4a", 0, 0, 0], ["As", "4b", 0.5, 0.5, 0.5]], "relaxed_in": "r²SCAN", "starting_structure": "a measured one from the Crystallography Open Database"}, "ground_state": {"method": "r²SCAN", "program": "dft", "energy_above_hull_meV_per_atom": 0, "magnetic_order": "none"}, "notes_on_the_results": {"notes": ["With a vacancy of As at 4.12 Å, a check fails. It seems to shift the Fermi level of so small a supercell, which can make its energy far too high. So any figure below for the binding energy is only as calculated, and doesn't count as a value.", "Its heat of solution on As is 0.26 eV, counted from fcc Cu (space group Fm-3m). That is for the growth of the host that favours the solute most, with a chemical potential, counted from the element at 0 K, of −3.63 eV for As, in equilibrium with elemental Y. The heat would be 2.21 eV on Y, in the growth that favours each. So those differences needn't be site preferences. The Cu prefers the site of As to that of Y by 5.59 eV where the host is grown poorest in As, and the site of Y to that of As by 1.68 eV where it is poorest in Y. At saturation the heat on As is 0.74 eV, with chemical potentials, counted from the elements at 0 K, of −0.48 eV for Cu and −3.63 eV for As, in equilibrium with solid YCu from the Materials Project. The higher the heat at saturation, the less dissolves.", "With the Cu on As, relaxing moves the nearest atoms: 6 Y by 0.11 Å outwards. The Cu stays on the site, and as nearest neighbours has 6 Y at 3.03 Å. By the cell's stress and the host's bulk modulus, each atom of Cu would shrink the crystal by 2.3 Å³, or 9% of a mean atom's volume. The Cu has next to no moment.", "On Y the Cu would change the volume by −0.3 Å³, ends 1.31 Å off the site, and has 3 As at 2.41 Å.", "Its binding energy with a vacancy of As at 4.12 Å is −0.24 eV, so they repel. There the Cu, which is on As, moves 0.07 Å towards the empty site. With other neighbours it is 1.90 eV for Y at 2.91 Å. Each is counted from the solute and the vacancy in cells of their own, with every cell corrected for its strain. With the vacancy of Y at 2.91 Å, the Cu has gone 42% of the way to that site, and the pair might part more easily by leaving it there. A lone vacancy takes 0.00 eV on As and 6.87 eV on Y, in the growth for which the heat of solution is given. A kind that takes over 0.3 eV more than the cheapest is rare, and its binding doesn't count.", "No site between the atoms was calculated. Each cell was relaxed again after the Cu, or a lone vacancy's neighbour, had been pushed 0.3 Å off its place, so that no symmetry could hold it. That lowered the cell's energy by 0.46 eV for the lone Cu on Y, and the results above are for that form. A lower form may still have been missed. Zero-point motion and the entropy of vibrations are left out."]}, "run_times": {"this_property": ["Choice of a supercell: 3 s on 16 vCPUs (AMD EPYC).", "r²SCAN single point, 3 runs (2 atoms, 15×15×15 k-mesh): 6 s each on 4 vCPUs (AMD EPYC), summing to 18 s.", "r²SCAN single point, 12 runs: from 18 s (54 atoms, 16 k-points, spin-polarised) to 5.3 min (53 atoms, 16 k-points, spin-polarised) on 16 vCPUs (AMD EPYC), summing to 19 min.", "r²SCAN relaxation in a fixed cell, 19 runs (16 k-points): from 12 s (54 atoms, 4 steps) to 2.3 min (53 atoms, 7 steps) on 16 vCPUs (AMD EPYC), summing to 14 min.", "Together these used 8.9 vCPU-hours.", "Its runs, timed or not, include those on the perfect crystal, but not any shared ones behind its elements' energies and its competing phases."]}}